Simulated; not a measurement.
{"formula": "Y2IrAl7Ge4", "space_group": "P-42_1m", "property": "electric field gradients and quadrupole couplings", "method": {"name": "r²SCAN", "program": "dft", "known_error": "These runs use's own PAW data, which differ from the ground state's."}, "notes": ["The gradients are for atoms at rest. Vzz is the tensor's principal value of largest size. A coupling is the size of eQVzz/h, for the isotope's tabulated quadrupole moment Q (Stone, IAEA, INDC(NDS)-0833, 2021). A site's number counts its element's sites in the structure's order.", "Spin–orbit coupling is left out, which can move the gradients at and beside Ir. In our tests it moved some heavy elements' by next to nothing, and Bi's in Bi₂Se₃ by over half."], "caution": "Some of these results are doubtful; see the notes after them.", "values": {"sites": {"Y": {"Vzz_1e21_V_per_m2": -2.21, "asymmetry": 0.4}, "Ir": {"Vzz_1e21_V_per_m2": 15.1, "asymmetry": 0.0, "Vzz_axis": "along c", "isotope": "191Ir", "quadrupole_coupling_size_MHz": 298, "highest_NQR_line_MHz": 149}, "Al1": {"Vzz_1e21_V_per_m2": 1.22, "asymmetry": 0.56, "isotope": "27Al", "quadrupole_coupling_size_MHz": 4.33, "highest_NQR_line_MHz": 1.23}, "Al2": {"Vzz_1e21_V_per_m2": -1.41, "asymmetry": 0.06, "isotope": "27Al", "quadrupole_coupling_size_MHz": 5.0, "highest_NQR_line_MHz": 1.5}, "Al3": {"Vzz_1e21_V_per_m2": -3.66, "asymmetry": 0.81, "isotope": "27Al", "quadrupole_coupling_size_MHz": 13.0, "highest_NQR_line_MHz": 3.54}, "Al4": {"Vzz_1e21_V_per_m2": -3.55, "asymmetry": 0.9, "isotope": "27Al", "quadrupole_coupling_size_MHz": 12.6, "highest_NQR_line_MHz": 3.38}, "Ge1": {"Vzz_1e21_V_per_m2": -4.09, "asymmetry": 0.28, "isotope": "73Ge", "quadrupole_coupling_size_MHz": 19.4, "highest_NQR_line_MHz": 3.21}, "Ge2": {"Vzz_1e21_V_per_m2": -1.28, "asymmetry": 0.4, "isotope": "73Ge", "quadrupole_coupling_size_MHz": 6.06, "highest_NQR_line_MHz": 0.997}, "Ge3": {"Vzz_1e21_V_per_m2": -4.51, "asymmetry": 0.6, "isotope": "73Ge", "quadrupole_coupling_size_MHz": 21.4, "highest_NQR_line_MHz": 3.46}}}, "structure": {"cell": {"a": 5.908, "c": 15.253}, "sites": [["Y", "4d", 0, 0, 0.262], ["Ir", "2a", 0, 0, 0], ["Al", "2c", 0, 0.5, 0.3546], ["Al", "4e", 0.2066, 0.7066, 0.5721], ["Al", "4e", 0.2436, 0.7436, 0.9116], ["Al", "4e", 0.2569, 0.7569, 0.089], ["Ge", "2c", 0, 0.5, 0.1929], ["Ge", "2c", 0, 0.5, 0.7949], ["Ge", "4e", 0.28, 0.78, 0.4119]], "relaxed_in": "r²SCAN", "starting_structure": "a guess, made by putting other elements into another crystal's structure, and relaxing or resizing it with learned potentials"}, "ground_state": {"method": "r²SCAN", "program": "dft", "energy_above_hull_meV_per_atom": 19, "magnetic_order": "none"}, "notes_on_the_results": {"notes": ["By Löwdin's projections in the DFT code, Ir's d orbitals hold 8.29 electrons, and dxy + dx²−y² − (dxz + dyz)/2 − dz² is 0.00, with z along the axis of Vzz. These counts move charge from anions to cations, so they compare only between sites with like neighbours, and to about 0.03 electron. A positive imbalance makes Vzz more positive, but uneven p orbitals, which aren't counted, often outweigh it.", "The gradient at Ir is less sure than the known error says.", "At Y, Al1, Al2, Al3, Al4, Ge1, Ge2 and Ge3, a coarser mesh of k-points may change the gradient by up to a quarter, or by 0.04 × 10²¹ V/m² where it is small.", "Where the asymmetry is near 1, Vzz's sign and axis say little."]}, "run_times": {"this_property": ["r²SCAN single point with electric field gradients (28 atoms, 196 k-points): 3.6 min on 4 vCPUs (Intel Xeon).", "r²SCAN single point with electric field gradients on a coarser k-mesh as a check (28 atoms, 100 k-points): 2.0 min on 4 vCPUs (Intel Xeon).", "r²SCAN single point (28 atoms, 196 k-points): 28 s on 16 vCPUs (AMD EPYC).", "Together these used 30 vCPU-minutes."]}}